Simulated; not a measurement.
{"layers_of": "CH3", "formula": "CH3", "series": "Only the coverage changes.", "face": "HfSi(210)", "about": "Part of a network of reactions for the thermal atomic layer deposition of HfSi on itself. The slab was cut from the crystal at rev-vdW-DF2's lattice (a = 6.878, b = 3.778, c = 5.234 Å), and is 6.0 Å thick, with its lowest 42% of atoms held and Si outermost. In rev-vdW-DF2 it had the lowest surface energy of 39 endings of 9 low-index faces that aren't polar, each in its smallest cell, at chemical potentials midway between those of the film's equilibria with its two neighbouring solids. In rev-vdW-DF2's tests of this slab with Cl, CO and an adatom, a finer k-mesh than the energies' moved an energy of adsorption by up to 0.004 eV (0.2%), a wider cell (where the site was the same) by 0.009 eV (0.5%), and more held layers by 0.07 eV (4.1%), where the percentages are of those energies' mean size.", "method": "Plane-wave PAW DFT in our DFT code. rev-vdW-DF2 made the structures and vibrations, from starts that learned potentials proposed, and r²SCAN+rVV10, optB88-vdW and RPBE are single points on those structures. optB88-vdW is close kin to rev-vdW-DF2, so their agreement shows little. RPBE has no dispersion, so it binds large fragments too weakly, to the slab and to each other. A star marks what is adsorbed. Energies are electronic, with no zero-point energy unless they say so. PET-MAD ran with D3 dispersion. The slab is Hf24Si24, with its lowest 20 atoms held, in a cell of 1.07 nm² by 22.5 Å, with a dipole correction. Its k-mesh is 2×2 shifted for structures and 3×3 for energies, which are extrapolated from a Gaussian smearing of 0.2 eV. Each energy had a search for lower electronic states. rev-vdW-DF2's also tested for a magnet, and the other methods have spin only where it found one. Each layer is the lowest that was found with every copy whole and touching the slab, and with no atom of the slab over about 1.8 Å from its site. It has to repeat with the cell, so an order that doesn't fit is missed. Copies may not come within bonding distance, of about 1.25 single bonds, except by metal, Si or B atoms, or as bare P. Nothing here tests a layer against breaking up, or against a compound of the film.", "known_errors": ["Against 9 binding energies of H, O and small molecules on Ru, Rh and Ir, derived from measurements, the mean absolute error was 0.33 eV (29% of the mean size) in rev-vdW-DF2, 0.49 (43%) in r²SCAN+rVV10, 0.33 (29%) in optB88-vdW and 0.29 (25%) in RPBE. In rev-vdW-DF2, all of them were too strong. RPBE's error is mostly that of NH₃ and two alkanes, which it binds too weakly or not at all. In rev-vdW-DF2, 7 differences between them of over 0.2 eV (0.61 on average) were 25% off, and 100% had the right sign. So rev-vdW-DF2 missed our pass mark (0.2 eV and 25%, with differences under 50% off and 85% right in sign). Trends between faces are barely tested. No measured case had a halogen, a precursor or a large ligand, or was on Mo or a compound.", "Against the 7 densest layers seen in vacuum on Ru and Rh, the mean absolute error was 0.10 of a layer (17% of the mean size) in rev-vdW-DF2, 0.14 (23%) in r²SCAN+rVV10, 0.10 (17%) in optB88-vdW and 0.08 (14%) in RPBE. Ours end where one more molecule binds by under 30 kT, partly at assumed temperatures, and Cl's and Br's were 56% and 31% too dense in rev-vdW-DF2, though slow sticking may limit the measured ones. Against 2 measured falls of binding with coverage on Ru, the mean absolute error was 0.18 eV (41% of the mean size) in rev-vdW-DF2, 0.15 (34%) in r²SCAN+rVV10, 0.18 (40%) in optB88-vdW and 0.07 (16%) in RPBE. So rev-vdW-DF2 met our pass mark (20% in the layers, and 0.2 eV and 50% in the falls). No measured case was of a large ligand, or on Mo or a compound.", "For 42 random fragments and faces, a search twice as long from another seed differed by 0.010 eV a copy on average over 216 counts (4% of their mean change with coverage), and 0.24 at worst, where no atom of the slab had moved by over 0.8 Å. Where one had, it was 0.037 eV a copy on average over 69 counts (11% of their mean change with coverage), and 0.23 at worst.", "In 54 random cases with no spin in the narrower cells, VASP's r²SCAN+rVV10 gave the changes in a copy's mean energy with coverage within 0.011 eV of this program's on average (2.4% of their mean size), and 0.05 eV at worst."], "search": "At each count the learned potential PET-MAD began 48 to 96 relaxations, of ordered and random arrangements and of changes to the lowest. Another learned potential also ranked the lowest, with short anneals. DFT relaxed up to 5 of each count, and a lower one may exist.", "reaction": "CH3(g) → CH3*", "how_to_read": "A further copy's energy is the mean for those added since the row before. Structures have z from the clean slab's highest atom, and leave out H. Distances between copies leave out H. Only the last listed copy vibrates, with everything else still, and it needn't be a typical one.", "clean_face_in_rev-vdW-DF2": {"sides_Å": [[11.48, 0.0], [-4.77, 9.32]], "repeats_of_its_smallest_cell": 2, "work_function_eV": 4.4, "highest_atoms_Å": "Si 4.94 3.32 -0.71; Si 2.56 7.98 -0.71; Si -0.15 2.08 -0.71; Si -2.54 6.73 -0.71; Hf 2.24 3.33 -0.88; Hf -0.15 7.99 -0.88; Hf 7.37 4.53 -0.87; Hf 4.98 9.19 -0.87; Hf 4.35 5.90 -0.44; Hf 6.74 1.24 -0.44; Hf -0.80 4.75 -0.43; Hf 1.59 0.09 -0.43; Si 1.60 5.85 -0.01; Si 3.99 1.19 -0.01; Si 6.65 7.20 0.00; Si 9.04 2.55 0.00"}, "layers": [{"copies": 1, "per_nm²": 0.9, "each_further_copy_eV": {"rev-vdW-DF2": -1.97, "r²SCAN+rVV10": -1.85, "optB88-vdW": -1.88, "RPBE": -1.33, "range": "0.64 eV, 36% of their mean size (0.12 eV without RPBE)", "signs": "agree"}, "in_rev-vdW-DF2": {"copies_by_their_bonds": {"C to 2 Hf and 1 Si; H to 1 Hf (×2)": 1}, "bonds_to_the_slab_Å": {"C–Hf": "2.68 to 2.69", "C–Si": "2.04", "H–Hf": "2.25 to 2.33"}, "mean_bader_charge_e": -0.69, "work_function_eV": 4.01, "largest_move_of_a_slab_atom_Å": 0.11, "the_last_copy's_wavenumbers_cm-1": "195 210 343 397 644 767 1240 1323 1435 2619 2725 2970", "structure_Å": "C 6.41 5.79 1.30"}}, {"copies": 2, "per_nm²": 1.9, "each_further_copy_eV": {"rev-vdW-DF2": -1.85, "r²SCAN+rVV10": -1.71, "optB88-vdW": -1.99, "RPBE": -1.69, "range": "0.30 eV, 17% of their mean size (0.28 eV without RPBE)", "signs": "agree"}, "mean_of_all_copies_eV": {"rev-vdW-DF2": -1.91, "r²SCAN+rVV10": -1.78, "optB88-vdW": -1.93, "RPBE": -1.51}, "in_rev-vdW-DF2": {"copies_by_their_bonds": {"C to 1 Hf": 2}, "bonds_to_the_slab_Å": {"C–Hf": "2.24"}, "to_the_nearest_other_copy_Å": "5.22", "mean_bader_charge_e": -0.53, "work_function_eV": 4.87, "largest_move_of_a_slab_atom_Å": 0.32, "the_last_copy's_wavenumbers_cm-1": "74 104 120 368 438 469 1107 1355 1365 2896 2961 2987", "structure_Å": "C 4.35 5.74 2.11; C 6.73 1.09 2.11"}}, {"copies": 4, "per_nm²": 3.7, "each_further_copy_eV": {"rev-vdW-DF2": -1.98, "r²SCAN+rVV10": -1.85, "optB88-vdW": -1.98, "RPBE": -1.5, "range": "0.48 eV, 26% of their mean size (0.13 eV without RPBE)", "signs": "agree"}, "mean_of_all_copies_eV": {"rev-vdW-DF2": -1.95, "r²SCAN+rVV10": -1.81, "optB88-vdW": -1.95, "RPBE": -1.5}, "in_rev-vdW-DF2": {"copies_by_their_bonds": {"C to 1 Hf": 3, "C to 1 Hf and 1 Si; H to 1 Hf": 1}, "bonds_to_the_slab_Å": {"C–Hf": "2.24 to 2.71", "C–Si": "1.97", "H–Hf": "2.23"}, "to_the_nearest_other_copy_Å": "3.61 to 5.20", "mean_bader_charge_e": -0.55, "work_function_eV": 4.8, "largest_move_of_a_slab_atom_Å": 0.3, "the_last_copy_is_bonded": "C to 1 Hf and 1 Si; H to 1 Hf", "the_last_copy's_wavenumbers_cm-1": "125 170 224 470 725 773 1277 1314 1430 2653 2964 3029", "structure_Å": "C -3.37 9.60 2.10; C 6.91 1.23 2.10; C 4.32 5.74 2.10; C -1.67 3.34 1.70"}}, {"copies": 6, "per_nm²": 5.6, "each_further_copy_eV": {"rev-vdW-DF2": -1.96, "r²SCAN+rVV10": -1.83, "optB88-vdW": -1.87, "RPBE": -1.21, "range": "0.75 eV, 44% of their mean size (0.13 eV without RPBE)", "signs": "agree"}, "mean_of_all_copies_eV": {"rev-vdW-DF2": -1.95, "r²SCAN+rVV10": -1.82, "optB88-vdW": -1.93, "RPBE": -1.4}, "in_rev-vdW-DF2": {"copies_by_their_bonds": {"C to 1 Hf": 2, "C to 1 Hf and 1 Si; H to 1 Hf": 2, "C to 2 Hf; H to 1 Hf": 1, "C to 2 Hf and 1 Si; H to 1 Hf": 1}, "bonds_to_the_slab_Å": {"C–Hf": "2.27 to 2.84", "C–Si": "1.96 to 2.01", "H–Hf": "2.21 to 2.31"}, "to_the_nearest_other_copy_Å": "3.30 to 3.97", "mean_bader_charge_e": -0.61, "work_function_eV": 4.12, "largest_move_of_a_slab_atom_Å": 0.27, "the_last_copy_is_bonded": "C to 1 Hf and 1 Si; H to 1 Hf", "the_last_copy's_wavenumbers_cm-1": "155 174 212 475 722 750 1258 1328 1421 2733 2957 3023", "structure_Å": "C 8.27 0.28 1.40; C 1.59 0.31 2.09; C -1.61 3.15 1.72; C 4.20 5.81 2.08; C 0.38 6.56 1.29; C 4.95 1.51 1.78"}}, {"copies": 8, "per_nm²": 7.5, "each_further_copy_eV": {"rev-vdW-DF2": -1.76, "r²SCAN+rVV10": -1.59, "optB88-vdW": -1.67, "RPBE": -0.88, "range": "0.88 eV, 60% of their mean size (0.17 eV without RPBE)", "signs": "agree"}, "mean_of_all_copies_eV": {"rev-vdW-DF2": -1.9, "r²SCAN+rVV10": -1.76, "optB88-vdW": -1.86, "RPBE": -1.27}, "in_rev-vdW-DF2": {"copies_by_their_bonds": {"C to 2 Hf; H to 1 Hf": 4, "C to 1 Hf and 1 Si; H to 1 Hf": 4}, "bonds_to_the_slab_Å": {"C–Hf": "2.43 to 2.80", "C–Si": "1.96", "H–Hf": "2.28 to 2.29"}, "to_the_nearest_other_copy_Å": "3.24 to 3.25", "mean_bader_charge_e": -0.62, "work_function_eV": 3.5, "largest_move_of_a_slab_atom_Å": 0.24, "the_last_copy_is_bonded": "C to 1 Hf and 1 Si; H to 1 Hf", "the_last_copy's_wavenumbers_cm-1": "183 196 297 467 696 754 1258 1332 1425 2728 2949 3015", "structure_Å": "C 1.77 1.86 1.39; C -0.61 6.51 1.39; C 5.90 5.01 1.39; C 8.28 0.35 1.39; C 4.98 1.44 1.72; C -1.66 3.19 1.72; C 2.59 6.10 1.72; C 7.44 7.85 1.72"}}, {"copies": 10, "per_nm²": 9.4, "each_further_copy_eV": {"rev-vdW-DF2": -1.11, "r²SCAN+rVV10": -0.99, "optB88-vdW": -1.19, "RPBE": -0.44, "range": "0.75 eV, 80% of their mean size (0.20 eV without RPBE)", "signs": "agree"}, "mean_of_all_copies_eV": {"rev-vdW-DF2": -1.75, "r²SCAN+rVV10": -1.61, "optB88-vdW": -1.73, "RPBE": -1.11}, "in_rev-vdW-DF2": {"copies_by_their_bonds": {"C to 1 Hf": 4, "C to 1 Si": 2, "C to 2 Hf; H to 1 Hf": 2, "C to 2 Hf and 1 Si; H to 1 Hf (×2)": 1, "C to 1 Hf and 1 Si; H to 1 Hf": 1}, "bonds_to_the_slab_Å": {"C–Hf": "2.27 to 2.79", "C–Si": "1.95 to 1.96", "H–Hf": "2.15 to 2.31"}, "to_the_nearest_other_copy_Å": "2.89 to 3.25", "mean_bader_charge_e": -0.56, "work_function_eV": 4.4, "largest_move_of_a_slab_atom_Å": 0.36, "the_last_copy_is_bonded": "C to 2 Hf; H to 1 Hf", "the_last_copy's_wavenumbers_cm-1": "218 288 318 392 540 671 1212 1331 1430 2795 3001 3051", "structure_Å": "C 7.03 6.88 2.03; C 0.56 6.79 1.27; C 6.93 0.27 1.97; C 4.00 5.90 2.00; C 9.71 1.31 1.45; C -3.20 9.67 1.98; C -1.46 4.60 2.15; C 4.32 1.81 1.98; C 1.18 3.74 1.34; C 7.04 3.47 1.34"}}, {"copies": 11, "per_nm²": 10.3, "each_further_copy_eV": {"rev-vdW-DF2": -0.81, "r²SCAN+rVV10": -0.73, "optB88-vdW": -0.73, "RPBE": 0.1, "range": "0.91 eV, 154% of their mean size (0.08 eV without RPBE)", "signs": "differ, but only by RPBE's"}, "mean_of_all_copies_eV": {"rev-vdW-DF2": -1.66, "r²SCAN+rVV10": -1.53, "optB88-vdW": -1.64, "RPBE": -1.0}, "in_rev-vdW-DF2": {"copies_by_their_bonds": {"C to 1 Hf": 4, "C to 1 Si": 3, "C to 2 Hf; H to 1 Hf": 3, "C to 1 Hf and 1 Si; H to 1 Hf": 1}, "bonds_to_the_slab_Å": {"C–Hf": "2.27 to 2.82", "C–Si": "1.94 to 1.96", "H–Hf": "2.12 to 2.28"}, "to_the_nearest_other_copy_Å": "2.93 to 3.12", "mean_bader_charge_e": -0.55, "work_function_eV": 4.37, "largest_move_of_a_slab_atom_Å": 0.32, "the_last_copy_is_bonded": "C to 2 Hf; H to 1 Hf", "the_last_copy's_wavenumbers_cm-1": "229 273 310 407 606 763 1273 1294 1435 2755 3014 3073", "structure_Å": "C 1.00 6.97 1.46; C 9.77 2.02 1.94; C 4.05 1.64 2.09; C 4.76 8.01 1.17; C 7.06 3.39 1.22; C 7.43 6.75 1.98; C 6.90 0.56 2.03; C 4.31 5.23 1.97; C 1.32 0.34 1.96; C -1.33 5.15 2.00; C 1.20 3.78 1.29"}}, {"copies": 12, "per_nm²": 11.2, "each_further_copy_eV": {"rev-vdW-DF2": -0.88, "r²SCAN+rVV10": -0.79, "optB88-vdW": -0.8, "RPBE": 0.06, "range": "0.94 eV, 149% of their mean size (0.09 eV without RPBE)", "signs": "differ, but only by RPBE's"}, "mean_of_all_copies_eV": {"rev-vdW-DF2": -1.6, "r²SCAN+rVV10": -1.47, "optB88-vdW": -1.57, "RPBE": -0.91}, "in_rev-vdW-DF2": {"copies_by_their_bonds": {"C to 2 Hf; H to 1 Hf": 4, "C to 1 Si": 4, "C to 1 Hf": 4}, "bonds_to_the_slab_Å": {"C–Hf": "2.34 to 2.54", "C–Si": "1.94", "H–Hf": "2.12"}, "to_the_nearest_other_copy_Å": "2.91 to 3.02", "mean_bader_charge_e": -0.54, "work_function_eV": 4.38, "largest_move_of_a_slab_atom_Å": 0.31, "the_last_copy_is_bonded": "C to 1 Hf", "the_last_copy's_wavenumbers_cm-1": "263 298 378 454 554 621 1150 1428 1457 2940 3003 3026", "structure_Å": "C 7.10 3.41 1.21; C 1.59 6.66 1.96; C 9.69 2.05 1.95; C 3.98 2.00 1.96; C -1.21 8.42 1.21; C 4.43 5.28 2.01; C 1.14 0.50 2.01; C 7.31 6.71 1.95; C 1.18 3.77 1.21; C -1.25 5.16 2.01; C 4.71 8.07 1.21; C 6.81 0.63 2.01"}}, {"copies": 13, "per_nm²": 12.2, "mean_of_all_copies_eV": {"rev-vdW-DF2": -1.45, "r²SCAN+rVV10": -1.3, "optB88-vdW": -1.42, "RPBE": -0.75}, "in_rev-vdW-DF2": {"copies_by_their_bonds": {"C to 1 Si": 4, "C to 2 Hf; H to 1 Hf": 3, "C to 1 Hf": 3, "C to 2 Hf and 1 Si; H to 1 Hf; H to 2 Hf": 1, "C to 2 Hf; H to 1 Hf (×2)": 1, "C to 1 Hf and 1 Si; H to 1 Hf": 1}, "bonds_to_the_slab_Å": {"C–Hf": "2.30 to 2.71", "C–Si": "1.92 to 1.99", "H–Hf": "2.04 to 2.33"}, "to_the_nearest_other_copy_Å": "2.75 to 2.98", "mean_bader_charge_e": -0.6, "work_function_eV": 4.07, "largest_move_of_a_slab_atom_Å": 1.51, "the_last_copy_is_bonded": "C to 1 Hf and 1 Si; H to 1 Hf", "the_last_copy's_wavenumbers_cm-1": "218 334 428 538 703 850 1250 1368 1491 2680 2919 2951", "structure_Å": "C 9.53 2.05 1.94; C 1.32 9.31 1.27; C 6.85 7.67 3.26; C 4.17 5.17 2.06; C 1.54 6.52 2.22; C 1.34 0.77 2.10; C 6.70 5.93 1.13; C 7.01 3.10 1.19; C 0.95 3.73 1.18; C -1.45 8.30 1.20; C 4.05 2.01 2.05; C -1.47 5.19 1.99; C 4.61 8.27 1.56"}}, {"copies": 14, "per_nm²": 13.1, "mean_of_all_copies_eV": {"rev-vdW-DF2": -1.16, "r²SCAN+rVV10": -1.0, "optB88-vdW": -1.12, "RPBE": -0.44}, "in_rev-vdW-DF2": {"copies_by_their_bonds": {"C to 1 Hf": 4, "C to 1 Si": 4, "C to 2 Hf and 1 Si; H to 1 Hf (×2)": 2, "C to 2 Hf; H to 1 Hf (×2)": 2, "C to 2 Hf; H to 1 Hf": 2}, "bonds_to_the_slab_Å": {"C–Hf": "2.19 to 2.63", "C–Si": "1.97 to 2.05", "H–Hf": "2.01 to 2.27"}, "to_the_nearest_other_copy_Å": "2.70 to 2.93", "mean_bader_charge_e": -0.57, "work_function_eV": 4.25, "largest_move_of_a_slab_atom_Å": 0.67, "the_last_copy_is_bonded": "C to 2 Hf; H to 1 Hf", "the_last_copy's_wavenumbers_cm-1": "303 398 436 509 709 771 1328 1394 1476 2584 3011 3064", "structure_Å": "C 0.91 3.93 1.08; C 4.34 6.69 2.18; C 6.47 4.82 1.12; C 1.54 6.04 2.64; C 0.92 0.90 1.89; C 6.73 2.03 2.18; C 1.37 8.54 1.12; C 7.19 7.33 2.14; C -1.46 5.56 1.89; C -1.48 8.59 1.08; C 9.57 2.67 2.14; C 4.08 9.47 1.12; C 3.92 1.38 2.64; C 3.76 3.89 1.12"}}], "denser_layers": "The search stopped once further copies bound over 3.5 eV more weakly than a lone one on PET-MAD. Beyond 12 in the cell further copies are unbound against CH3(g) in every method, so those rows are forced packings. A real layer may saturate well before that, or take up more by rebuilding the face further.", "lower_structures": ["In rev-vdW-DF2, with 13 in the cell, a start in which one of the slab's atoms left its site ended 6.39 eV a cell lower, so that layer is at best metastable.", "In rev-vdW-DF2, with 14 in the cell, a start in which one of the slab's atoms left its site ended 7.13 eV a cell lower, so that layer is at best metastable."], "whether_the_methods_agree_on_further_copies": {"margin_eV": 0.05, "on_each_member's_sign": {"agree": 6, "disagree": 2}, "on_each_pair's_order": {"agree": 21, "disagree": 3, "too_close_to_tell": 4}}, "doubts": ["Some of these results are doubtful; see the notes after them."], "notes_on_the_results": {"doubts": ["With 13 in the cell, atoms of the slab move by up to 1.5 Å, which the listed structures don't show. So those energies include a lifting of atoms or a rebuilding of the face, which wasn't searched for itself. They can lie several eV a cell above the lowest, so no further copy's energy is listed between such a row and the next."]}, "run_times": ["a search for a fragment's layers with the learned potential PET-MAD (108 atoms): 3,845 s on 16 vCPUs (Intel Xeon).", "anneals by molecular dynamics, and relaxations with a learned potential, and not DFT, 10 runs (52 to 104 atoms): 75 to 134 s each on one shared H100.", "relaxations with a learned potential, and not DFT, 10 runs (52 to 104 atoms): 1 to 4 s each on one shared H100.", "rev-vdW-DF2 relaxation of a slab in our DFT code, 43 runs (48 to 104 atoms): 50 to 1,458 s each on 16 vCPUs (AMD EPYC, Intel Xeon).", "rev-vdW-DF2 single point on a slab in our DFT code, with a search for lower electronic states, 12 runs (48 to 104 atoms): 25 to 1,484 s each on 16 vCPUs (AMD EPYC, Intel Xeon).", "r²SCAN+rVV10 single point on a slab in our DFT code, with a search for lower electronic states, 11 runs (48 to 104 atoms): 82 to 240 s each on 16 vCPUs (AMD EPYC, Intel Xeon).", "optB88-vdW single point on a slab in our DFT code, with a search for lower electronic states, 11 runs (48 to 104 atoms): 36 to 142 s each on 16 vCPUs (AMD EPYC, Intel Xeon).", "RPBE single point on a slab in our DFT code, with a search for lower electronic states, 11 runs (48 to 104 atoms): 24 to 103 s each on 16 vCPUs (AMD EPYC, Intel Xeon).", "rev-vdW-DF2 force constants of an adsorbate by finite differences in our DFT code, 10 runs (52 to 104 atoms): 322 to 1,663 s each on 16 vCPUs (AMD EPYC, Intel Xeon)."]}